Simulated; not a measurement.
{"formula": "PaSnN", "space_group": "P4/nmm", "property": "Bader charges", "method": {"name": "r²SCAN, with Bader's analysis of the density", "program": "our DFT code", "known_error": "In our tests on over 100 crystals, our DFT code's and VASP's mean charges of an element differed by 0.01 e in the median, and by about 0.3 e at most, in perchlorates, where our DFT code's match a calculation with all the electrons."}, "notes": ["A Bader charge is not an oxidation state: in a salt it's usually smaller, and in an alloy it also counts how the atoms share the space.", "Our own script averages the atoms' charges, and gives any maximum of the density on a bond between two like atoms of a non-metal or metalloid to those atoms.", "Electrons between the atoms, as in an electride, count as an atom's unless the density has a maximum there.", "The values leave out spin–orbit coupling.", "The remaining notes are on the crystal's structure and ground state.", "Few compounds of Pa have been made, so a missing competing phase is likelier than usual.", "A partly filled 5f shell has several states in r²SCAN, and a calculation can end in one that is up to 0.1 eV per atom above the lowest, with another gap and another ranking of the magnetic orders. In our tests, r²SCAN's volumes for metals with moments on uranium, plutonium or americium ran from 6% too small to 15% too large.", "The ground state's moments on protactinium are the spins alone, without the orbital moments that spin–orbit coupling brings. The real moments on protactinium, and their order, may be quite different, and in many such metals they vanish.", "DFT can miss strong correlation in the 5f bands of protactinium, so the real states at the Fermi level may be quite different.", "r²SCAN can give a metal moments that are too large, or that the real one lacks, and can choose the wrong order."], "values": {"mean_charges_e": {"Pa": 2.18, "Sn": -0.57, "N": -1.61}, "mean_basin_volumes_Å3": {"Pa": 19.6, "Sn": 28.9, "N": 12.5}}, "structure": {"origin_choice": 2, "cell": {"a": 3.955, "c": 7.805}, "sites": [["Pa", "2c", 0.25, 0.25, 0.1476], ["Sn", "2c", 0.25, 0.25, 0.5829], ["N", "2a", 0.75, 0.25, 0]], "relaxed_in": "r²SCAN", "starting_structure": "a guess, made by putting other elements into another crystal's structure, and relaxing or resizing it with learned potentials"}, "ground_state": {"method": "r²SCAN", "program": "our DFT code", "energy_above_hull_meV_per_atom": 3, "magnetic_order": "ferromagnetic"}, "run_times": {"this_property": ["Our DFT code, r²SCAN single point with Bader charges (6 atoms, 784 k-points, spin-polarised): 75 s on 4 vCPUs (Intel Xeon)."]}}